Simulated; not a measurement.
{"material": "amorphous Hf₀.₆Sc₀.₄O₁.₈ on monolayer WSe₂", "family": "amorphous insulators on monolayer channels", "design": {"channel": "WSe2", "host": "Hf", "guest": "Sc", "share": 0.4, "nitrogen": 0}, "what": "one periodic stack of amorphous Hf₀.₆Sc₀.₄O₁.₈ and monolayer WSe₂, with two interfaces", "formula": "Hf27Sc18W12H8O85Se24", "method": "A stack is periodic, with one perfect trigonal prismatic sheet of 12 formula units between the two faces of a film of the insulator. The film was melted and quenched alone by the learned potential PET-MAD, with every mass set to 25 u, and four hydrogens on each face, which extra anions balance (two H₂O in an oxide). Restraints kept it within 21 Å, the anions apart, and each hydrogen on an anion near its face. That potential, with D3's dispersion, laid the sheet on the film and set the stack's height. Then r²SCAN+rVV10 relaxed its atoms for up to about eight steps at Γ, and r²SCAN at one other k-point lined up the sheet and the film's middle by the potentials at their atoms. The insulator's edges are medians over 6 cells of the glass alone, which PET-MAD quenched and r²SCAN relaxed. They are from PBE0 with 1/ε∞ of exact exchange, in one snapshot of PET-MAD's zero-point and 300 K vibrations. The sheet is cut from the 2H crystal, as r²SCAN+rVV10 relaxes that. Its edges are the free sheet's in HSE06, each moved as spin–orbit coupling moves r²SCAN's. The code is our DFT code, but for the crystal, the spin–orbit shifts and the glass's ε∞, which are VASP's.", "check_against_measurements": {"summary": "This method failed its check, against 20 barriers for holes by photoemission on MoS₂ and WS₂ of one or more layers. A change of insulator was 1.31 eV off (root mean square), where 0.5 was allowed and predicting no change gives 1.28. The values were 1.0 eV off, and the worst, one each of TiO₂ and ZnO, 2.5 eV. Three changes of channel on silica were 0.95 eV off, against 0.57. Six conduction edges by internal photoemission were from 0.4 eV too low to 1.4 eV too high. These figures are from before hydrogen was tethered to the anions in the melt. The channel's gap, which the barrier for electrons subtracts, is unchecked, as are the density, the permittivity and the bonds.", "properties": {}}, "caveats": ["The barriers rest on the dipoles of the film's faces, which the potential and the assumed amount of hydrogen set, and the standard errors leave that out. The potential feels no long-range field, and nothing keeps a film unpolarised. So a stack's barriers are for the film's middle, between faces whose own can differ by 2 eV. An insulator that is grown on a sheet may meet it quite differently, and its screening of the sheet's gap isn't included.", "A stack has a gap if r²SCAN gives it over 0.3 eV at its one k-point. The others are averaged in, and the mean is unsound if they are the majority.", "By our own rule, a cell is partly crystallised if its cations' strongest Bragg peak is over half a perfect crystal's. Glassy ones have 0.15 to 0.4 of it, and some lie between.", "The hybrid's gaps of these glasses can miss those of real films by about 2 eV either way. Silica's is 9.9 eV against a measured 8.9 (Afanas'ev and Stesmans, 2000).", "The quick quench leaves defects in some films, such as molecules of water, or silicon with under four anions."], "this_stack": {"electron_barrier_ev": 1.764, "hole_barrier_ev": 2.548, "r2scan_gap_at_one_k_point_ev": 2.297}, "mean_of_all_stacks": {"electron_barrier_ev": 1.854, "hole_barrier_ev": 2.458, "percent_with_a_gap": 100.0}, "partly_crystallised": false, "strongest_bragg_peak_of_the_cations": 0.365, "closest_pair_across_without_hydrogen": {"atoms": "Se–O", "angstrom": 3.11}, "hydrogens_on_no_anion": 0, "quench_ps": 14.4, "structure_from_learned_potential": {"lattice_angstrom": [[11.424, 0.0, 0.0], [-5.712, 9.894, 0.0], [0.0, 0.0, 24.79]], "sites_fractional": [["W", 0.1602, 0.6525, 0.0682], ["Se", 0.8291, 0.3198, 0.0005], ["Se", 0.8277, 0.3201, 0.1352], ["W", 0.3261, 0.9854, 0.0674], ["Se", 0.9954, 0.6543, 0.0007], ["Se", 0.9941, 0.6526, 0.1354], ["W", 0.161, 0.1531, 0.0685], ["Se", 0.8288, 0.8206, 0.0012], ["Se", 0.8284, 0.82, 0.1356], ["W", 0.3281, 0.4874, 0.0685], ["Se", 0.9954, 0.1537, 0.0013], ["Se", 0.9949, 0.1535, 0.1359], ["W", 0.4954, 0.8212, 0.0676], ["Se", 0.1615, 0.4862, 0.0013], ["Se", 0.1611, 0.4864, 0.1357], ["W", 0.4945, 0.3203, 0.0672], ["Se", 0.1605, 0.9869, 0.0008], ["Se", 0.1616, 0.9865, 0.1357], ["W", 0.6623, 0.6545, 0.0681], ["Se", 0.3273, 0.3203, 0.0011], ["Se", 0.329, 0.3205, 0.135], ["W", 0.829, 0.9873, 0.0684], ["Se", 0.4951, 0.6535, 0.0011], ["Se", 0.4956, 0.6559, 0.1345], ["W", 0.6625, 0.1535, 0.0675], ["Se", 0.3273, 0.819, 0.0007], ["Se", 0.3277, 0.8193, 0.1343], ["W", 0.8297, 0.4866, 0.0674], ["Se", 0.4939, 0.1524, 0.0008], ["Se", 0.4936, 0.1527, 0.133], ["W", 0.9951, 0.8201, 0.0684], ["Se", 0.662, 0.4875, 0.0007], ["Se", 0.6632, 0.486, 0.1336], ["W", 0.9948, 0.3197, 0.0685], ["Se", 0.6629, 0.987, 0.0006], ["Se", 0.6616, 0.9876, 0.135], ["O", 0.1901, 0.1545, 0.7974], ["O", 0.6137, 0.2893, 0.8832], ["Sc", 0.2105, 0.6358, 0.7176], ["O", 0.5301, 0.4031, 0.4216], ["Hf", 0.8647, 0.3365, 0.5549], ["O", 0.7689, 0.3549, 0.4849], ["O", 0.1729, 0.1345, 0.361], ["O", 0.9039, 0.6223, 0.6982], ["O", 0.2409, 0.0415, 0.5934], ["O", 0.9958, 0.5732, 0.4422], ["O", 0.9611, 0.133, 0.6218], ["O", 0.4066, 0.1429, 0.3948], ["O", 0.5249, 0.5336, 0.5849], ["Sc", 0.9882, 0.6388, 0.6161], ["Hf", 0.8445, 0.0048, 0.4654], ["Hf", 0.6001, 0.4702, 0.6515], ["O", 0.9275, 0.9677, 0.3943], ["O", 0.6443, 0.6342, 0.7024], ["O", 0.6559, 0.9922, 0.6733], ["O", 0.7272, 0.1867, 0.6012], ["O", 0.504, 0.9341, 0.3648], ["O", 0.1104, 0.2557, 0.7142], ["O", 0.2094, 0.6276, 0.3463], ["O", 0.0601, 0.378, 0.5654], ["O", 0.2631, 0.4216, 0.3612], ["O", 0.4858, 0.3333, 0.779], ["O", 0.5381, 0.524, 0.2286], ["O", 0.9316, 0.4375, 0.6361], ["Sc", 0.3707, 0.8065, 0.3088], ["O", 0.9747, 0.3398, 0.3516], ["Hf", 0.5252, 0.6428, 0.2843], ["Sc", 0.8624, 0.4358, 0.7134], ["O", 0.2648, 0.8838, 0.3501], ["Sc", 0.7779, 0.0169, 0.6018], ["Hf", 0.4121, 0.0956, 0.5397], ["O", 0.0096, 0.8371, 0.6247], ["O", 0.2696, 0.7454, 0.4448], ["Sc", 0.3063, 0.5808, 0.412], ["O", 0.2235, 0.1246, 0.6947], ["Hf", 0.3537, 0.3115, 0.3738], ["O", 0.185, 0.7436, 0.659], ["O", 0.0661, 0.8537, 0.4102], ["Hf", 0.4438, 0.9264, 0.7601], ["O", 0.3483, 0.9456, 0.256], ["O", 0.5562, 0.1892, 0.2532], ["O", 0.2109, 0.4969, 0.6636], ["O", 0.9342, 0.1375, 0.7962], ["Hf", 0.8385, 0.5816, 0.4795], ["Hf", 0.0476, 0.0594, 0.7454], ["Sc", 0.3323, 0.7957, 0.6003], ["O", 0.8884, 0.2628, 0.7158], ["O", 0.7731, 0.6072, 0.6136], ["Hf", 0.6692, 0.9139, 0.3609], ["Hf", 0.7698, 0.0681, 0.746], ["O", 0.2395, 0.7963, 0.7749], ["Hf", 0.1594, 0.4554, 0.2943], ["O", 0.8856, 0.1969, 0.507], ["O", 0.5199, 0.0772, 0.4759], ["O", 0.6644, 0.3454, 0.685], ["O", 0.466, 0.9945, 0.5915], ["O", 0.0453, 0.9176, 0.2952], ["Sc", 0.4512, 0.4208, 0.502], ["O", 0.7509, 0.0766, 0.4155], ["Hf", 0.3444, 0.5298, 0.605], ["Hf", 0.9133, 0.8067, 0.3511], ["O", 0.4359, 0.045, 0.8237], ["O", 0.4667, 0.7244, 0.6314], ["Hf", 0.5855, 0.2619, 0.4362], ["Hf", 0.0578, 0.3356, 0.7749], ["O", 0.572, 0.8491, 0.2742], ["Sc", 0.0277, 0.3187, 0.648], ["Sc", 0.8726, 0.2795, 0.4248], ["O", 0.7175, 0.753, 0.3286], ["O", 0.1035, 0.2657, 0.2788], ["O", 0.5073, 0.282, 0.5117], ["Sc", 0.1408, 0.0547, 0.4366], ["O", 0.9621, 0.6455, 0.3337], ["O", 0.0476, 0.5002, 0.7583], ["Sc", 0.2944, 0.2235, 0.6241], ["O", 0.4413, 0.5628, 0.4558], ["O", 0.3974, 0.9988, 0.6943], ["Hf", 0.5761, 0.1439, 0.6559], ["Sc", 0.0876, 0.904, 0.544], ["O", 0.944, 0.542, 0.5431], ["O", 0.0121, 0.4735, 0.2614], ["Hf", 0.5479, 0.3813, 0.2679], ["Hf", 0.3158, 0.315, 0.7512], ["O", 0.1653, 0.7723, 0.5567], ["Hf", 0.8786, 0.4488, 0.3174], ["O", 0.7424, 0.826, 0.6317], ["O", 0.526, 0.4876, 0.3315], ["Hf", 0.1097, 0.2826, 0.5016], ["O", 0.7505, 0.9075, 0.5342], ["O", 0.619, 0.1329, 0.7503], ["Sc", 0.7194, 0.7168, 0.5579], ["O", 0.8182, 0.0441, 0.3123], ["O", 0.7378, 0.4355, 0.2702], ["O", 0.0356, 0.0521, 0.5036], ["Hf", 0.9996, 0.1607, 0.3427], ["O", 0.8342, 0.9295, 0.7252], ["O", 0.2518, 0.998, 0.4884], ["Sc", 0.2374, 0.0261, 0.3099], ["Hf", 0.5849, 0.2517, 0.8064], ["O", 0.7854, 0.3906, 0.7945], ["O", 0.6103, 0.9058, 0.7766], ["O", 0.2986, 0.6347, 0.5544], ["Hf", 0.1147, 0.7123, 0.3886], ["O", 0.2554, 0.4306, 0.7876], ["O", 0.2694, 0.2713, 0.4565], ["O", 0.2738, 0.3407, 0.5623], ["O", 0.7407, 0.3247, 0.3805], ["O", 0.0398, 0.884, 0.7286], ["O", 0.658, 0.5762, 0.4947], ["O", 0.1535, 0.458, 0.4659], ["O", 0.4808, 0.2395, 0.6163], ["O", 0.6877, 0.8236, 0.4314], ["O", 0.3724, 0.2352, 0.2971], ["O", 0.4848, 0.6922, 0.3617], ["O", 0.9028, 0.7544, 0.5204], ["O", 0.3945, 0.3966, 0.673], ["Hf", 0.5934, 0.7875, 0.6942], ["O", 0.4089, 0.7458, 0.7278], ["O", 0.7986, 0.6437, 0.4077], ["Hf", 0.8592, 0.7694, 0.6818], ["O", 0.0127, 0.2022, 0.427], ["Sc", 0.1409, 0.6113, 0.5068], ["O", 0.3413, 0.61, 0.2646], ["Sc", 0.1901, 0.9336, 0.6715], ["Hf", 0.6108, 0.6255, 0.4088], ["Sc", 0.3856, 0.9576, 0.4205], ["H", 0.3305, 0.9224, 0.2181], ["H", 0.6395, 0.1949, 0.2421], ["H", 0.4811, 0.0922, 0.2532], ["H", 0.648, 0.9217, 0.2555], ["H", 0.8312, 0.4604, 0.8209], ["H", 0.3667, 0.0202, 0.8505], ["H", 0.1669, 0.8146, 0.7811], ["H", 0.6691, 0.2856, 0.9115]]}, "structure_after_r2scan": {"lattice_angstrom": [[11.424, 0.0, 0.0], [-5.712, 9.894, 0.0], [0.0, 0.0, 24.79]], "sites_fractional": [["W", 0.0756, 0.5619, 0.0611], ["Se", 0.7438, 0.2292, 0.9935], ["Se", 0.744, 0.2286, 0.1279], ["W", 0.2415, 0.8945, 0.0601], ["Se", 0.9091, 0.562, 0.9935], ["Se", 0.9094, 0.5623, 0.1288], ["W", 0.0763, 0.0624, 0.0608], ["Se", 0.7427, 0.7292, 0.9936], ["Se", 0.7436, 0.7302, 0.1284], ["W", 0.243, 0.396, 0.0608], ["Se", 0.9099, 0.0624, 0.9933], ["Se", 0.9102, 0.0624, 0.1286], ["W", 0.4091, 0.7288, 0.0607], ["Se", 0.0762, 0.3957, 0.9935], ["Se", 0.0767, 0.3957, 0.1286], ["W", 0.409, 0.2292, 0.0605], ["Se", 0.0751, 0.8953, 0.9932], ["Se", 0.0765, 0.8956, 0.1282], ["W", 0.5759, 0.5636, 0.0613], ["Se", 0.2427, 0.2293, 0.9932], ["Se", 0.2429, 0.2293, 0.1284], ["W", 0.7434, 0.8964, 0.0608], ["Se", 0.4097, 0.5626, 0.9934], ["Se", 0.4086, 0.5626, 0.1284], ["W", 0.5765, 0.0622, 0.0605], ["Se", 0.2421, 0.7277, 0.9933], ["Se", 0.2425, 0.729, 0.1282], ["W", 0.7433, 0.3957, 0.061], ["Se", 0.4094, 0.0624, 0.9931], ["Se", 0.408, 0.0611, 0.1266], ["W", 0.9094, 0.7288, 0.0609], ["Se", 0.5765, 0.3974, 0.9941], ["Se", 0.5759, 0.3959, 0.1277], ["W", 0.9105, 0.2288, 0.0609], ["Se", 0.5764, 0.8955, 0.9933], ["Se", 0.576, 0.8956, 0.1282], ["O", 0.2188, 0.1843, 0.7972], ["O", 0.6133, 0.3055, 0.8763], ["Sc", 0.2499, 0.6604, 0.7229], ["O", 0.5572, 0.4263, 0.4228], ["Hf", 0.8906, 0.3587, 0.5583], ["O", 0.7912, 0.3767, 0.4885], ["O", 0.1984, 0.1584, 0.3632], ["O", 0.9301, 0.649, 0.7005], ["O", 0.2682, 0.0612, 0.5962], ["O", 0.0203, 0.5951, 0.4443], ["O", 0.9789, 0.1506, 0.6305], ["O", 0.4271, 0.1632, 0.3976], ["O", 0.5483, 0.5608, 0.5863], ["Sc", 0.0144, 0.6623, 0.6192], ["Hf", 0.8704, 0.0278, 0.4681], ["Hf", 0.6219, 0.4932, 0.6537], ["O", 0.955, 0.9916, 0.3974], ["O", 0.6679, 0.6549, 0.7043], ["O", 0.6759, 0.0095, 0.6801], ["O", 0.7566, 0.2105, 0.6066], ["O", 0.5285, 0.9567, 0.3677], ["O", 0.1306, 0.283, 0.7183], ["O", 0.2342, 0.6497, 0.3486], ["O", 0.0844, 0.3935, 0.5706], ["O", 0.2863, 0.4442, 0.3637], ["O", 0.5145, 0.3846, 0.7725], ["O", 0.571, 0.5565, 0.2293], ["O", 0.9548, 0.4603, 0.6396], ["Sc", 0.3978, 0.8299, 0.3107], ["O", 0.9997, 0.364, 0.3542], ["Hf", 0.5538, 0.6692, 0.286], ["Sc", 0.8881, 0.4637, 0.717], ["O", 0.2904, 0.9037, 0.3521], ["Sc", 0.7986, 0.0391, 0.6056], ["Hf", 0.4384, 0.1163, 0.5421], ["O", 0.0346, 0.8597, 0.6279], ["O", 0.2924, 0.7673, 0.4468], ["Sc", 0.3319, 0.6044, 0.4141], ["O", 0.2414, 0.1491, 0.6948], ["Hf", 0.3796, 0.3366, 0.3753], ["O", 0.2106, 0.7636, 0.6639], ["O", 0.0958, 0.8786, 0.4117], ["Hf", 0.4687, 0.9613, 0.7648], ["O", 0.373, 0.9678, 0.2569], ["O", 0.5559, 0.2157, 0.231], ["O", 0.2354, 0.5194, 0.6665], ["O", 0.9599, 0.1587, 0.7996], ["Hf", 0.8628, 0.602, 0.4823], ["Hf", 0.0683, 0.0866, 0.7484], ["Sc", 0.3557, 0.8189, 0.6043], ["O", 0.9065, 0.2849, 0.7236], ["O", 0.7954, 0.6281, 0.6158], ["Hf", 0.6951, 0.9379, 0.3639], ["Hf", 0.7865, 0.088, 0.7534], ["O", 0.2692, 0.8171, 0.78], ["Hf", 0.1849, 0.48, 0.2963], ["O", 0.9112, 0.2214, 0.5094], ["O", 0.5452, 0.0985, 0.4778], ["O", 0.6878, 0.3727, 0.6892], ["O", 0.4959, 0.0165, 0.593], ["O", 0.0732, 0.9394, 0.2983], ["Sc", 0.4765, 0.444, 0.5042], ["O", 0.7778, 0.1002, 0.4179], ["Hf", 0.3627, 0.5479, 0.6062], ["Hf", 0.9395, 0.8312, 0.3537], ["O", 0.4307, 0.0934, 0.8103], ["O", 0.4838, 0.7428, 0.6343], ["Hf", 0.6081, 0.2826, 0.4384], ["Hf", 0.0764, 0.3607, 0.7796], ["O", 0.5997, 0.8754, 0.2766], ["Sc", 0.0462, 0.34, 0.6534], ["Sc", 0.8981, 0.304, 0.4278], ["O", 0.7438, 0.7768, 0.3317], ["O", 0.1289, 0.2901, 0.2811], ["O", 0.5286, 0.3018, 0.5133], ["Sc", 0.169, 0.0783, 0.4388], ["O", 0.9821, 0.6643, 0.3359], ["O", 0.0743, 0.5267, 0.7585], ["Sc", 0.3187, 0.244, 0.6249], ["O", 0.4673, 0.5849, 0.457], ["O", 0.4176, 0.0164, 0.6935], ["Hf", 0.5996, 0.1677, 0.6594], ["Sc", 0.1121, 0.9276, 0.547], ["O", 0.9702, 0.5636, 0.546], ["O", 0.0364, 0.497, 0.2638], ["Hf", 0.5681, 0.4043, 0.2664], ["Hf", 0.3347, 0.3476, 0.7502], ["O", 0.1884, 0.7951, 0.5604], ["Hf", 0.9006, 0.4673, 0.3189], ["O", 0.7676, 0.849, 0.6336], ["O", 0.5487, 0.511, 0.3321], ["Hf", 0.1358, 0.3061, 0.5035], ["O", 0.7778, 0.9321, 0.5373], ["O", 0.6362, 0.1648, 0.7461], ["Sc", 0.7444, 0.7388, 0.5596], ["O", 0.8452, 0.0665, 0.315], ["O", 0.7505, 0.4386, 0.2736], ["O", 0.0624, 0.076, 0.506], ["Hf", 0.0263, 0.1856, 0.3452], ["O", 0.8432, 0.9445, 0.7315], ["O", 0.2773, 0.0193, 0.4914], ["Sc", 0.2649, 0.0492, 0.3137], ["Hf", 0.603, 0.2904, 0.7978], ["O", 0.8071, 0.4265, 0.797], ["O", 0.6364, 0.9814, 0.8019], ["O", 0.3199, 0.6577, 0.5569], ["Hf", 0.137, 0.7329, 0.3895], ["O", 0.2761, 0.4647, 0.7872], ["O", 0.2954, 0.2955, 0.4581], ["O", 0.2994, 0.3615, 0.563], ["O", 0.7653, 0.3462, 0.3839], ["O", 0.0597, 0.9106, 0.7314], ["O", 0.683, 0.5964, 0.4975], ["O", 0.1788, 0.4821, 0.4695], ["O", 0.5068, 0.2627, 0.6185], ["O", 0.7142, 0.8464, 0.434], ["O", 0.3993, 0.258, 0.2995], ["O", 0.5106, 0.7172, 0.364], ["O", 0.9286, 0.7757, 0.5232], ["O", 0.4134, 0.4214, 0.6713], ["Hf", 0.6176, 0.8047, 0.6926], ["O", 0.4541, 0.7832, 0.7364], ["O", 0.8258, 0.6692, 0.4109], ["Hf", 0.8843, 0.7934, 0.6852], ["O", 0.038, 0.2264, 0.4295], ["Sc", 0.1664, 0.6382, 0.5087], ["O", 0.3681, 0.6341, 0.2671], ["Sc", 0.2127, 0.9562, 0.6757], ["Hf", 0.6371, 0.6486, 0.4101], ["Sc", 0.408, 0.9771, 0.4233], ["H", 0.3333, 0.9322, 0.2221], ["H", 0.6437, 0.2244, 0.227], ["H", 0.4894, 0.1187, 0.2408], ["H", 0.6765, 0.9514, 0.2596], ["H", 0.8485, 0.4811, 0.8284], ["H", 0.3503, 0.0849, 0.8269], ["H", 0.1925, 0.8254, 0.7905], ["H", 0.5816, 0.2384, 0.9044]]}, "definitions": "The barrier for holes is the channel's valence edge less the insulator's, and that for electrons is the insulator's conduction edge less the channel's. By our own rule, the glass's valence edge passes over one filled level for every 20 anions, which in oxides usually puts it 0.2 to 0.7 eV under the highest, and with nitrogen can put it further. Its conduction edge passes over up to as many empty levels that are spread over fewer than ten atoms.", "run_times": ["r²SCAN and HSE06 on the channel in our DFT code, 2 runs (3 to 12 atoms): 24 to 45 s each on 16 vCPUs (AMD EPYC, Intel Xeon).", "melt, quench and vibrations of the glass with PET-MAD, 6 runs (98 atoms): 1,134 to 1,281 s each on 4 vCPUs (Intel Xeon).", "r²SCAN relaxation of the glass in our DFT code, 6 runs (98 atoms): 154 to 332 s each on 16 vCPUs (AMD EPYC, Intel Xeon).", "levels of the glass in our DFT code, once with HSE06 and twice with dielectric-dependent PBE0, 6 runs (98 atoms): 350 to 711 s each on 16 vCPUs (AMD EPYC, Intel Xeon).", "melt and quench of the film with PET-MAD, 16 runs (138 atoms): 1,735 to 2,803 s each on 4 vCPUs (AMD EPYC).", "relaxation of the sheet on the film with PET-MAD and D3, 16 runs (174 atoms): 469 to 743 s each on 4 vCPUs (AMD EPYC).", "r²SCAN+rVV10 relaxation of the stack in our DFT code, 16 runs (174 atoms): 105 to 289 s each on 16 vCPUs (AMD EPYC, Intel Xeon)."]}